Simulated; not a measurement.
{"formula": "Hf5N4", "space_group": "R-3m", "property": "relaxed structure and formation energy", "method": {"name": "r²SCAN", "program": "dft", "known_error": "On compounds other than oxides and halides in our tests, it missed measured formation enthalpies by 0.06 eV per atom and volumes by 1.6% on average. Its competing phases and elements may have used one too. Put on one zero, their energies agreed within 0.13 meV per atom in nine of ten, but about one magnetic run in fifty ended in another state."}, "notes": ["A learned potential took the relaxation's first steps, and DFT finished it. No distortion of lower symmetry was looked for, except any that an order of spins or orbitals brings, so the crystal may be unstable against one.", "The values with spin–orbit coupling rest on a further run, with no atom moved. All the others leave it out.", "The hull is built from a list of measured and predicted phases of these elements, in the same method. Most of those were relaxed by a learned potential and then loosely by DFT, which in a few left the potential's cell as it was.", "In our tests the cohesive energies of 22 transition metals missed by 0.4 eV per atom on average, and a compound carries its elements' errors in proportion.", "The states at the Fermi level are averaged over about 0.1 eV.", "A label such as Hf1 counts that element's sites, in the structure's order.", "The formation energy is relative to hcp Hf and N₂ molecules."], "caution": "Some of these results are doubtful; see the notes after them.", "structure": {"cell": {"a": 3.191, "c": 39.375}, "sites": [["Hf", "3a", 0, 0, 0], ["Hf", "6c", 0, 0, 0.1997], ["Hf", "6c", 0, 0, 0.401], ["N", "6c", 0, 0, 0.0986], ["N", "6c", 0, 0, 0.3001]], "relaxed_in": "r²SCAN", "before_relaxation": {"source": "a calculated one, made by putting other elements into a structure from the Materials Project or the Crystallography Open Database and relaxing it with the learned potential PET-OMat", "space_group": "R-3m", "cell": {"a": 3.202, "c": 39.325}, "sites": [["Hf", "3a", 0, 0, 0], ["Hf", "6c", 0, 0, 0.2001], ["Hf", "6c", 0, 0, 0.4008], ["N", "6c", 0, 0, 0.099], ["N", "6c", 0, 0, 0.3001]]}}, "values": {"formation_energy_eV_per_atom": -1.681, "energy_above_hull_meV_per_atom": 65, "cohesive_energy_eV_per_atom": 7.34, "band_gap_eV": 0.0, "states_at_fermi_level_per_eV_per_atom": 0.46, "unenhanced_sommerfeld_coefficient_mJ_per_K2_per_mol_of_atoms": 1.09, "density_g_per_cm3": 13.61, "volume_Å3_per_atom": 12.86, "magnetic_order": "none", "formation_energy_with_spin_orbit_eV_per_atom": -1.677, "band_gap_with_spin_orbit_eV": 0.0, "states_at_fermi_level_with_spin_orbit_per_eV_per_atom": 0.46, "dimensions_of_bonding": 3, "is_polar": false, "nearest_neighbours_Å": {"Hf–N": 2.21}, "neighbours": {"Hf1": "6 N at 2.26 Å and 12 Hf (6 at 3.19 and 6 at 3.24 Å) [HfN₆ octahedron]", "Hf2": "3 N at 2.30 Å and 12 Hf (3 at 3.18 and 9 at 3.19 Å)", "Hf3": "6 N (3 at 2.21 and 3 at 2.29 Å) and 12 Hf (3 at 3.18, 6 at 3.19 and 3 at 3.24 Å) [HfN₆ octahedron]", "N1": "6 Hf (3 at 2.21 and 3 at 2.30 Å)", "N2": "6 Hf (3 at 2.26 and 3 at 2.29 Å)"}, "lowest_mixture_of_other_formulas": [{"formula": "Hf3N2", "space_group": "R-3m", "share_of_atoms": 0.556, "formation_energy_eV_per_atom": -1.608, "structure_is_from": "the Materials Project"}, {"formula": "HfN", "space_group": "P6_3/mmc", "share_of_atoms": 0.444, "formation_energy_eV_per_atom": -1.918, "structure_is_from": "OQMD"}], "energy_above_that_mixture_meV_per_atom": 65}, "notes_on_the_results": {"notes": ["In a separate calculation of its elastic constants at 0 K, a strain lowered the structure's energy, so it came out mechanically unstable. These values are for it undistorted.", "Another structure of this formula, one from Alexandria in space group I4/m, lies 21 meV per atom below the crystal. That structure has a formation energy of −1.702 eV per atom and 12.9 Å³ per atom, and is listed with 9 atoms in its primitive cell. On its own mesh of k-points, that structure's gap is zero in r²SCAN.", "The HfN in the mixture lies 39 meV per atom below a measured form, which is in space group Fm-3m (COD 1539063).", "No lower state came from starting with parallel or opposed spins."]}, "run_times": {"relaxation_and_ground_state": ["The learned potential PET-MAD, first guess at the structure, which DFT may not use (9 atoms): 10 s on 4 vCPUs (AMD EPYC).", "r²SCAN single point, 12 runs: from 5 s (9 atoms, 338 k-points, light settings) to 60 s (18 atoms, 200 k-points, spin-polarised, light settings) on 4 vCPUs, summing to 3.7 min.", "r²SCAN single point (18 atoms, 196 k-points, spin-polarised, light settings): 15 s on 16 vCPUs (AMD EPYC).", "r²SCAN relaxation (9 atoms, 361 k-points, 5 steps): 9 s on 4 vCPUs (AMD EPYC 9R45).", "r²SCAN single point with band energies (9 atoms, 400 k-points, bands at 196 k-points): 22 s on 4 vCPUs (AMD EPYC 9R45).", "r²SCAN single point with density of states (9 atoms, 196 k-points, 1,568-point k-mesh for the density of states): 9 s on 4 vCPUs (Intel Xeon 6975P-C).", "r²SCAN+SOC single point with density of states (9 atoms, 196 k-points, 1,568-point k-mesh for the density of states): 65 s on 4 vCPUs (Intel Xeon 6975P-C).", "Together these used 27 vCPU-minutes."]}}